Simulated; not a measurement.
{"formula": "K2CuF5", "space_group": "P4/mmm", "property": "effective masses", "method": {"name": "r²SCAN without spin–orbit coupling or phonons, as the bare bands' conductivity masses, averaged over each edge's carriers at 300 K", "program": "The DFT code and BoltzTraP2 26.3.1", "known_error": "We have no test on magnets or on bands as narrow as its holes', whose masses depend strongly on the functional, and whose real carriers often hop as small polarons."}, "notes": ["A carrier's mass is the harmonic mean over directions.", "The distance to the next band is the least at one k-point, among the states within 0.1 eV of the edge.", "The moments are held in their order, which a real crystal may have lost at 300 K. Another order, even of nearly the same energy, can halve or double a heavy mass.", "Values are capped at 50 mₑ. A heavier mass is only rough, and the interpolation's noise can make it far too light.", "The remaining notes are on the crystal's structure and ground state.", "r²SCAN can choose the wrong magnetic order, or give one to a crystal that really has none."], "caution": "Some of these results are doubtful; see the notes after them.", "values": {"electron_mass_mₑ": 2.9, "electron_masses_by_direction_mₑ": {"in the ab plane": "over 50", "along c": 0.97}, "electron_density_of_states_mass_mₑ": 11, "effective_density_of_conduction_states_at_300_K_per_cm3": 9.4e+20, "distance_to_the_next_conduction_band_of_its_spin_eV": 0.69, "hole_mass_mₑ": 48, "hole_masses_by_direction_mₑ": {"in the ab plane": 32, "along c": "over 50"}, "hole_density_of_states_mass_mₑ": 25, "effective_density_of_valence_states_at_300_K_per_cm3": 3.1e+21, "distance_to_the_next_valence_band_of_its_spin_eV": 0.65}, "structure": {"cell": {"a": 5.881, "c": 3.777}, "sites": [["K", "2e", 0, 0.5, 0.5], ["Cu", "1a", 0, 0, 0], ["F", "1b", 0, 0, 0.5], ["F", "4j", 0.2253, 0.2253, 0]], "relaxed_in": "r²SCAN", "starting_structure": "a calculated one from the Alexandria database"}, "ground_state": {"method": "r²SCAN", "program": "dft", "energy_above_hull_meV_per_atom": 16, "magnetic_order": "antiferromagnetic"}, "notes_on_the_results": {"notes": ["Electrons: 180 mₑ in the ab plane and 0.97 along c, with a harmonic mean of 2.87. Their density-of-states mass, with all bands and valleys, is 11.2 mₑ. At the edge's own wavevector, the next band of its spin lies 0.79 eV higher. Among the states within 0.1 eV of the edge, that vertical distance falls to about 0.69 eV.", "Holes: 32.1 mₑ in the ab plane and 67000 along c, with a harmonic mean of 48.1. Their density-of-states mass, with all bands and valleys, is 25.1 mₑ. At the edge's own wavevector, the next band of its spin lies 0.84 eV lower. Among the states within 0.1 eV of the edge, that vertical distance falls to about 0.65 eV.", "The gap of these bands, 1.39 eV, is well under HSE06's, 3.63, but HSE06 can overstate the gaps of such compounds, so either may be the nearer.", "The magnetic cell is twice as large as the crystal's primitive cell. That folds the bands, so the next band can be the same one, brought from another wavevector.", "The remaining notes are on the crystal's structure and ground state.", "The crystal lies 16 meV per atom above another structure of this formula, one from our own calculations in space group Pnma.", "Without a U, the gap in r²SCAN of a compound with moments on an open d shell can be several times too narrow."]}, "run_times": {"this_property": ["r²SCAN single point with band energies, 6 runs (16 atoms, 192 k-points, spin-polarised): from 10 s (bands at 1 k-point) to 54 s (bands at 320 k-points) on 16 vCPUs, summing to 2.8 min.", "BoltzTraP2, band interpolation and Boltzmann transport (16 atoms, 4 bands, 287 irreducible k-points): 5 s on 4 vCPUs (Intel Xeon).", "Together these used 44 vCPU-minutes."]}}